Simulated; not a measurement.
{"formula": "Sr8NiMn2N8", "space_group": "C2/m", "property": "electric field gradients and quadrupole couplings", "method": {"name": "r²SCAN", "program": "our DFT code", "known_error": "In our tests on 74 crystals, none a known magnet or with a U, 83 quadrupole couplings lay typically 10% from the measured ones, but small ones can be far off, and in four salts with nearly degenerate d orbitals Fe's Mössbauer splittings were mostly 1.6 to 3 times too large."}, "notes": ["The gradients are for atoms at rest. Vzz is the tensor's principal value of largest size. A coupling is the size of eQVzz/h, for the isotope's tabulated quadrupole moment Q (Stone, IAEA, INDC(NDS)-0833, 2021). A site's number counts its element's sites in the structure's order.", "The gradient at Ni is less sure than the known error says. In our repeats of gradients over 0.3 × 10²¹ V/m² that passed our other checks, our DFT code's and VASP's sizes differed by over a quarter at 17 of 48 sites of Ni and 12 of 44 of Ir, against 4% of all others.", "The gradients are those of the magnetic state, whose order, uneven filling of the orbitals or slight distortion can give a site a gradient or an asymmetry that the structure's symmetry forbids. Where it makes a site's atoms differ, the largest is given. An NQR line leaves out the hyperfine field of that order, which would split it.", "The remaining notes are on the crystal's structure and ground state.", "r²SCAN can give a metal moments that are too large, or that the real one lacks, and can choose the wrong order."], "caution": "The crystal's structure or ground state is in some doubt; see the notes after the results.", "values": {"sites": {"Sr1": {"Vzz_1e21_V_per_m2": -7.83, "asymmetry": 0.8, "isotope": "87Sr", "quadrupole_coupling_size_MHz": 57.7, "highest_NQR_line_MHz": 9.1}, "Sr2": {"Vzz_1e21_V_per_m2": 9.48, "asymmetry": 0.36, "isotope": "87Sr", "quadrupole_coupling_size_MHz": 69.9, "highest_NQR_line_MHz": 11.5}, "Sr3": {"Vzz_1e21_V_per_m2": 10.4, "asymmetry": 0.01, "isotope": "87Sr", "quadrupole_coupling_size_MHz": 76.9, "highest_NQR_line_MHz": 12.8}, "Sr4": {"Vzz_1e21_V_per_m2": 7.71, "asymmetry": 0.65, "isotope": "87Sr", "quadrupole_coupling_size_MHz": 56.9, "highest_NQR_line_MHz": 9.15}, "Ni": {"Vzz_1e21_V_per_m2": 7.24, "asymmetry": 0.16, "isotope": "61Ni", "quadrupole_coupling_size_MHz": 28.4, "highest_NQR_line_MHz": 14.2}, "Mn": {"Vzz_1e21_V_per_m2": 1.53, "asymmetry": 0.17, "Vzz_axis": "towards a neighbouring N", "isotope": "55Mn", "quadrupole_coupling_size_MHz": 12.2, "highest_NQR_line_MHz": 3.63}, "N1": {"Vzz_1e21_V_per_m2": -1.32, "asymmetry": 0.65, "isotope": "14N", "quadrupole_coupling_size_MHz": 0.654, "highest_NQR_line_MHz": 0.596}, "N2": {"Vzz_1e21_V_per_m2": -0.27, "asymmetry": 0.03, "isotope": "14N", "quadrupole_coupling_size_MHz": 0.133, "highest_NQR_line_MHz": 0.1}, "N3": {"Vzz_1e21_V_per_m2": -1.03, "asymmetry": 0.31, "isotope": "14N", "quadrupole_coupling_size_MHz": 0.509, "highest_NQR_line_MHz": 0.421}, "N4": {"Vzz_1e21_V_per_m2": 0.5, "asymmetry": 0.62, "isotope": "14N", "quadrupole_coupling_size_MHz": 0.246, "highest_NQR_line_MHz": 0.222}}}, "structure": {"cell": {"a": 18.569, "b": 5.319, "c": 7.49, "beta": 105.53}, "sites": [["Sr", "4i", 0.0988, 0, 0.4627], ["Sr", "4i", 0.1667, 0, 0.969], ["Sr", "4i", 0.2984, 0, 0.6932], ["Sr", "4i", 0.4731, 0, 0.2448], ["Ni", "2a", 0, 0, 0], ["Mn", "4i", 0.313, 0, 0.2939], ["N", "4i", 0.0229, 0, 0.7867], ["N", "4i", 0.2227, 0, 0.3267], ["N", "4i", 0.3245, 0, 0.0725], ["N", "4i", 0.3936, 0, 0.4885]], "relaxed_in": "r²SCAN", "starting_structure": "a guess, made by putting other elements into another crystal's structure, and relaxing or resizing it with learned potentials"}, "ground_state": {"method": "r²SCAN", "program": "our DFT code", "energy_above_hull_meV_per_atom": 0, "magnetic_order": "ferrimagnetic", "kind_of_order_is_decided_in_this_method": false}, "notes_on_the_results": {"notes": ["By Löwdin's projections, Mn's d orbitals hold 5.55 electrons, and dxy + dx²−y² − (dxz + dyz)/2 − dz² is +0.42, with z along the axis of Vzz. These counts move charge from anions to cations, so they compare only between sites with like neighbours, and to about 0.03 electron. A positive imbalance makes Vzz more positive, but uneven p orbitals, which aren't counted, often outweigh it.", "At Sr1, Sr2, Sr3, Sr4, Ni, N1, N2, N3 and N4, a coarser mesh of k-points may change the gradient by up to a quarter, or by 0.04 × 10²¹ V/m² where it is small.", "The remaining notes are on the crystal's structure and ground state.", "The magnetic order is undecided, since the lowest states are too close to rank with confidence.", "Without a U, r²SCAN may turn an insulating nitride with moments into a metal: in our tests HSE06 opened a gap of over 0.3 eV in 12 of 40 such metals."]}, "run_times": {"this_property": ["Our DFT code, r²SCAN single point with electric field gradients, 2 runs (19 atoms, spin-polarised): 62 s (240 k-points) and 2.9 min (576 k-points) on 16 vCPUs (AMD EPYC).", "Our DFT code, r²SCAN single point (19 atoms, 288 k-points, spin-polarised): 1.8 min on 16 vCPUs (AMD EPYC).", "Together these used 91 vCPU-minutes."]}}